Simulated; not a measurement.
{"formula": "SrPd2AsP", "space_group": "I4mm", "property": "plasma frequency and Fermi velocity", "method": {"name": "r²SCAN", "program": "The DFT code and BoltzTraP2 26.3.1", "known_error": "In our tests on 28 metals, its plasma frequencies missed the measured ones by 13% in the median and were mostly too high, most of all in the magnets Fe and FeSn, at 1.7 and 2.6 times the measured."}, "notes": ["BoltzTraP2 interpolated the bands from 180 irreducible k-points. The sums over the Fermi surface are at 300 K, without spin–orbit coupling. The plasma frequency is Drude's, unscreened. All electrons are taken to have one mean free path λ, which isn't calculated. Correlations that make electrons heavier are left out."], "values": {"plasma_frequency_eV": 4.86, "rms_fermi_velocity_1e5_m_per_s": 6.78, "resistivity_times_mean_free_path_1e-16_ohm_m2": 14.3, "lowest_plasma_frequency_eV": 4.37, "highest_plasma_frequency_eV": 5.72, "resistivity_times_mean_free_path_along_best_axis_1e-16_ohm_m2": 10.9, "resistivity_times_mean_free_path_along_worst_axis_1e-16_ohm_m2": 16.9}, "structure": {"cell": {"a": 4.311, "c": 10.086}, "sites": [["Sr", "2a", 0, 0, 0], ["Pd", "4b", 0, 0.5, 0.2432], ["As", "2a", 0, 0, 0.3872], ["P", "2a", 0, 0, 0.6254]], "relaxed_in": "r²SCAN", "starting_structure": "a calculated one from the Open Quantum Materials Database"}, "ground_state": {"method": "r²SCAN", "program": "dft", "energy_above_hull_meV_per_atom": 15, "magnetic_order": "none"}, "notes_on_the_results": {"notes": ["The plasma frequency is 4.37 eV in the ab plane and 5.72 along c, with a root mean square of 4.86. On their own k-mesh, these sums have 0.37 states per eV and atom at the Fermi level.", "The resistivity times λ is 16.9 × 10⁻¹⁶ Ω m² in the ab plane and 10.9 along c, with a harmonic mean of 14.3."]}, "run_times": {"this_property": ["r²SCAN single point with band energies, 3 runs (5 atoms, 512 k-points): from 17 s (bands at 89 k-points) to 33 s (bands at 320 k-points) on 4 vCPUs (AMD EPYC), summing to 73 s.", "BoltzTraP2, band interpolation and Boltzmann transport, 2 runs (5 atoms, 3 bands): 7 s (89 irreducible k-points) and 9 s (180 irreducible k-points) on 4 vCPUs (AMD EPYC).", "Together these used 5.9 vCPU-minutes."]}}